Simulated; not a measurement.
{"material": "amorphous SiO₂/largely crystalline HfO₂ with an oxide layer of 50% Mg and 50% W", "family": "dipole layers between amorphous silica and largely crystalline hafnia", "design": {"dopant": "Mg", "codopant": "W", "share": 50}, "added_cations_1e14_per_cm2": {"Mg": 3.63, "W": 3.63}, "method": "Learned potentials made this structure. NEP89 quenched the two films, and PET-MAD relaxed them, and then, with every mass set to 25 u, melted the middle of the stack at 5000 K, held it at 3200 K for 4.5 ps, cooled it to 1400 K in 9 ps and then to 100 K, and relaxed it. r²SCAN at 500 eV (PAW, Γ point, dipole correction) then relaxed it for up to 12 steps, towards 0.12 eV/Å. Atoms tagged 0 stayed where the potentials put them, and those tagged 2 moved as one body. The undoped stacks' and crystalline oxides' values were calculated beforehand in the DFT code, with the same PAW files. A threshold shift is the vacuum step of a blank, which is the same stack with a layer of HfO₂, less this stack's.", "check_against_measurements": "This method missed its check: for six elements, differences between mean shifts were 0.32 V off, where 0.25 was allowed and predicting no change gives 0.44. That supports a large change's direction, and not its size. The other quantities are unchecked. No measured shift was compared for W.", "limits": "There is no silicon channel, gate metal or fixed charge, and the layer was put at the interface by hand. The potentials have no explicit long-range electrostatics. PET-MAD's energies favour large dipoles more than r²SCAN's do, so it probably exaggerates differences between layers. The slab's free faces can set its gap. The melt's height is fixed by an assumed volume for each oxide, which the added thickness mostly repeats.", "note": "This is one small glass. Its step scatters from glass to glass by 0.6 to 1.2 V, depending on the layer, so only the mean of many is a prediction. A state's shares are as the DFT code divides it among the atoms, and another division would give other shares.", "zero_of_the_shifts": "The blank only adds HfO₂ to HfO₂, which should shift nothing, yet its vacuum step lies 0.26 ± 0.05 V from that of the stack with no layer, for an unknown cause. So the zero of these shifts is unsure by about that much, and those from the blank were mostly more negative than the measured ones. This layer's mean shift is negative from the blank and positive from the stack with no layer, so the calculation doesn't show which way it moves a threshold.", "threshold_shift_of_all_cells_V": {"mean": -0.218, "standard_error": 0.084, "cells": 128, "mean_from_the_stack_with_no_layer": 0.047}, "r2SCAN": {"vacuum_step_hafnia_less_silica_eV": -0.33, "slab_gap_eV": 2.137, "highest_filled_state_shares": {"O": 0.95, "Si": 0.0, "Hf": 0.05, "Mg": 0.0, "W": 0.0}, "lowest_empty_state_shares": {"O": 0.36, "Si": 0.01, "Hf": 0.06, "Mg": 0.0, "W": 0.57}, "threshold_shift_V": -1.331, "largest_force_left_eV_per_angstrom": 0.099, "dopants": {"Mg": {"effective_coordination_number": 4.19, "oxygen_bond_angstrom": 2.016, "share_of_its_oxygens_on_Si": 0.71, "share_of_its_oxygens_on_Hf": 0.47}, "W": {"effective_coordination_number": 4.98, "oxygen_bond_angstrom": 1.861, "share_of_its_oxygens_on_Si": 0.19, "share_of_its_oxygens_on_Hf": 0.76}}, "Si_O_Si_bridges": 42, "oxygens_on_one_Si": 12, "O_O_bonds": 0}, "structure_from_the_learned_potentials": {"cell_angstrom": [10.5, 10.5, 29.0], "elements": "O O O O O O Si O O O O Si O Si O O O O O O Si Si O O O Si O O Si Si O O Si O O O Si Si O O O Si O Si O Si O O O O O Si Si Si O O Si Si O Si O Si O Si O O O Si O O O Si O Hf Hf O O Hf O Hf Hf O O Hf O O Hf O O O O O Hf Hf Hf O O O O O O Hf O Hf O O O Hf O Hf O Hf Hf Hf O O Hf O O O O O O Hf O O O O O O O O Hf O O O Hf Hf O O Hf Hf O O Mg O O O W Mg O Mg O O O W O O Mg O W O W O O O O O", "tags": "011100101001001010101011100101000010110010110100011001110010010011011101122211221122222221111111222122221222111221111121211112221121122121222111111111111111111111111111", "positions_angstrom": [[5.513, 0.102, 5.356], [9.764, 0.672, 9.766], [10.423, 5.896, 12.176], [4.198, 0.394, 11.58], [1.048, 9.253, 6.119], [4.401, 6.578, 8.244], [4.346, 3.769, 9.471], [0.268, 1.223, 5.315], [9.88, 1.926, 12.202], [9.171, 1.807, 7.301], [7.974, 6.078, 5.187], [0.955, 9.85, 13.459], [6.774, 4.021, 6.165], [9.333, 6.546, 7.928], [8.165, 10.421, 11.732], [2.059, 8.61, 8.433], [0.96, 7.647, 10.635], [5.366, 3.629, 8.246], [9.473, 6.414, 9.531], [2.837, 3.448, 8.806], [5.033, 7.687, 9.228], [8.251, 4.642, 5.965], [4.398, 5.014, 10.433], [8.617, 7.542, 11.59], [6.548, 6.03, 12.557], [6.03, 10.327, 8.37], [4.247, 4.987, 6.202], [6.26, 0.274, 9.894], [10.263, 1.562, 8.453], [2.209, 8.502, 10.013], [8.074, 7.434, 7.374], [4.642, 2.486, 5.948], [9.298, 1.867, 5.681], [9.106, 3.44, 5.243], [10.45, 9.858, 12.176], [2.879, 0.58, 5.855], [5.467, 1.197, 10.964], [1.36, 5.13, 12.286], [4.71, 0.629, 7.829], [7.489, 8.835, 5.26], [1.999, 0.594, 13.004], [4.408, 0.924, 6.239], [2.655, 5.962, 12.769], [2.616, 0.647, 11.485], [7.22, 0.104, 7.316], [2.661, 3.62, 14.434], [5.75, 8.758, 8.133], [9.016, 5.047, 7.354], [2.831, 7.26, 6.299], [2.099, 2.021, 10.866], [2.022, 9.976, 10.594], [1.318, 0.357, 6.235], [1.547, 7.996, 7.026], [1.649, 3.222, 9.87], [1.291, 3.955, 13.478], [1.524, 4.507, 10.823], [7.268, 7.373, 5.94], [4.265, 6.544, 6.622], [4.887, 2.549, 10.422], [5.257, 3.793, 6.634], [1.049, 0.831, 7.772], [7.006, 7.326, 11.666], [5.643, 7.14, 5.98], [7.098, 10.354, 5.704], [6.411, 1.444, 12.267], [3.79, 8.108, 10.225], [0.276, 7.023, 7.308], [9.647, 0.582, 11.402], [6.268, 7.342, 10.246], [0.271, 2.963, 9.093], [8.124, 0.929, 5.043], [10.024, 6.93, 10.966], [7.104, 3.852, 18.519], [0.426, 2.02, 23.527], [0.426, 7.275, 23.525], [5.679, 3.173, 23.948], [2.331, 1.031, 18.324], [1.727, 0.69, 16.506], [9.18, 8.425, 23.949], [9.177, 9.86, 22.421], [0.491, 0.675, 19.602], [0.359, 2.578, 19.602], [2.171, 8.423, 23.951], [7.426, 7.276, 23.53], [7.426, 0.771, 21.94], [3.925, 0.771, 21.938], [2.176, 4.609, 22.428], [5.676, 8.424, 23.957], [9.176, 5.982, 23.898], [9.138, 5.092, 15.118], [5.633, 9.931, 20.376], [3.04, 7.677, 19.26], [5.112, 10.191, 16.221], [9.57, 9.623, 16.32], [7.307, 5.271, 14.323], [9.328, 10.04, 20.203], [7.43, 3.497, 22.133], [3.926, 6.022, 21.943], [0.429, 6.014, 21.945], [4.728, 2.188, 19.286], [0.428, 3.488, 22.136], [3.926, 7.273, 23.529], [5.673, 0.733, 23.895], [2.175, 9.858, 22.42], [5.407, 6.38, 18.098], [0.426, 8.738, 22.126], [2.179, 5.98, 23.899], [5.678, 4.613, 22.424], [4.688, 9.97, 18.092], [3.886, 0.318, 19.688], [6.108, 5.975, 15.709], [5.676, 9.861, 22.426], [9.18, 4.611, 22.427], [7.393, 5.658, 19.683], [5.605, 5.035, 20.32], [9.136, 4.847, 20.259], [0.426, 4.512, 19.447], [3.259, 10.372, 15.667], [2.174, 3.17, 23.956], [8.264, 10.048, 14.489], [3.926, 3.496, 22.139], [2.24, 4.806, 20.289], [7.301, 7.694, 19.292], [3.83, 5.973, 19.82], [3.008, 5.431, 17.937], [9.175, 0.73, 23.893], [3.927, 8.744, 22.14], [0.426, 0.764, 21.942], [1.013, 9.061, 16.869], [6.006, 1.557, 16.557], [7.425, 6.023, 21.945], [0.93, 6.391, 15.887], [7.472, 9.766, 19.584], [9.176, 3.172, 23.953], [5.674, 5.982, 23.898], [1.53, 8.458, 13.802], [7.426, 2.027, 23.523], [1.991, 7.44, 17.593], [7.425, 8.745, 22.139], [2.175, 0.728, 23.892], [3.925, 2.023, 23.524], [7.143, 7.578, 17.168], [2.1, 10.12, 20.325], [7.244, 1.219, 18.921], [4.382, 5.04, 12.289], [5.689, 0.322, 14.234], [6.686, 3.57, 14.205], [10.437, 4.175, 17.398], [4.437, 5.528, 16.703], [2.357, 6.92, 14.526], [10.279, 0.588, 17.54], [5.432, 2.233, 13.855], [3.204, 4.91, 15.244], [8.28, 5.872, 17.698], [4.929, 3.85, 17.033], [9.917, 5.733, 16.673], [7.912, 9.514, 17.567], [9.02, 7.654, 16.166], [0.557, 2.067, 13.682], [0.358, 6.451, 18.358], [6.135, 2.406, 18.189], [3.866, 3.287, 13.401], [7.079, 10.214, 13.195], [6.078, 8.556, 15.84], [0.287, 0.183, 14.781], [1.963, 2.42, 15.289], [6.466, 8.596, 12.625], [3.495, 7.218, 16.174]]}, "structure_after_r2SCAN": {"cell_angstrom": [10.5, 10.5, 29.0], "elements": "O O O O O O Si O O O O Si O Si O O O O O O Si Si O O O Si O O Si Si O O Si O O O Si Si O O O Si O Si O Si O O O O O Si Si Si O O Si Si O Si O Si O Si O O O Si O O O Si O Hf Hf O O Hf O Hf Hf O O Hf O O Hf O O O O O Hf Hf Hf O O O O O O Hf O Hf O O O Hf O Hf O Hf Hf Hf O O Hf O O O O O O Hf O O O O O O O O Hf O O O Hf Hf O O Hf Hf O O Mg O O O W Mg O Mg O O O W O O Mg O W O W O O O O O", "tags": "011100101001001010101011100101000010110010110100011001110010010011011101122211221122222221111111222122221222111221111121211112221121122121222111111111111111111111111111", "positions_angstrom": [[5.513, 0.102, 5.356], [9.729, 0.682, 9.74], [10.434, 5.974, 12.152], [4.18, 0.447, 11.544], [1.048, 9.253, 6.119], [4.401, 6.578, 8.244], [4.338, 3.799, 9.465], [0.268, 1.223, 5.315], [9.828, 2.013, 12.126], [9.171, 1.807, 7.301], [7.974, 6.078, 5.187], [0.912, 9.989, 13.444], [6.774, 4.021, 6.165], [9.333, 6.546, 7.928], [8.118, 10.45, 11.707], [2.059, 8.61, 8.433], [0.914, 7.75, 10.631], [5.366, 3.629, 8.246], [9.46, 6.454, 9.529], [2.837, 3.448, 8.806], [5.004, 7.707, 9.226], [8.251, 4.642, 5.965], [4.369, 5.065, 10.397], [8.58, 7.571, 11.589], [6.484, 6.029, 12.472], [6.03, 10.327, 8.37], [4.247, 4.987, 6.202], [6.236, 0.32, 9.887], [10.263, 1.562, 8.453], [2.187, 8.57, 10.016], [8.074, 7.434, 7.374], [4.642, 2.486, 5.948], [9.298, 1.867, 5.681], [9.106, 3.44, 5.243], [10.42, 9.952, 12.156], [2.879, 0.58, 5.855], [5.459, 1.259, 10.97], [1.393, 5.246, 12.168], [4.71, 0.629, 7.829], [7.489, 8.835, 5.26], [1.981, 0.695, 12.972], [4.408, 0.924, 6.239], [2.669, 6.101, 12.641], [2.604, 0.724, 11.459], [7.22, 0.104, 7.316], [2.671, 3.803, 14.388], [5.75, 8.758, 8.133], [9.016, 5.047, 7.354], [2.831, 7.26, 6.299], [2.084, 2.128, 10.899], [2.01, 10.065, 10.547], [1.318, 0.357, 6.235], [1.547, 7.996, 7.026], [1.631, 3.277, 9.847], [1.369, 4.042, 13.319], [1.474, 4.628, 10.697], [7.268, 7.373, 5.94], [4.265, 6.544, 6.622], [4.89, 2.616, 10.441], [5.257, 3.793, 6.634], [1.049, 0.831, 7.772], [6.971, 7.365, 11.655], [5.643, 7.14, 5.98], [7.098, 10.354, 5.704], [6.392, 1.504, 12.28], [3.766, 8.152, 10.221], [0.276, 7.023, 7.308], [9.583, 0.643, 11.38], [6.243, 7.379, 10.233], [0.264, 2.969, 9.072], [8.124, 0.929, 5.043], [9.997, 7.0, 10.959], [6.812, 4.122, 18.417], [0.196, 2.444, 23.456], [0.197, 7.699, 23.455], [5.449, 3.597, 23.878], [2.183, 1.37, 18.266], [1.606, 0.968, 16.469], [8.95, 8.849, 23.879], [8.948, 10.284, 22.351], [0.288, 1.042, 19.542], [0.205, 2.94, 19.544], [1.942, 8.847, 23.881], [7.196, 7.7, 23.46], [7.196, 1.195, 21.87], [3.696, 1.195, 21.868], [1.947, 5.033, 22.358], [5.447, 8.848, 23.887], [8.947, 6.406, 23.828], [9.07, 5.437, 15.055], [5.442, 10.328, 20.31], [2.934, 8.048, 19.144], [4.912, 10.337, 16.131], [9.465, 9.944, 16.272], [7.262, 5.313, 14.241], [9.094, 10.456, 20.125], [7.2, 3.921, 22.063], [3.697, 6.446, 21.873], [0.2, 6.438, 21.875], [4.537, 2.495, 19.17], [0.198, 3.912, 22.066], [3.696, 7.697, 23.459], [5.444, 1.157, 23.825], [1.946, 10.282, 22.35], [5.403, 6.612, 17.906], [0.197, 9.162, 22.056], [1.949, 6.405, 23.829], [5.448, 5.038, 22.354], [4.549, 10.287, 18.021], [3.684, 0.634, 19.611], [5.863, 6.018, 15.422], [5.446, 10.285, 22.356], [8.95, 5.035, 22.357], [7.159, 5.974, 19.57], [5.372, 5.411, 20.238], [8.895, 5.199, 20.185], [0.202, 4.874, 19.424], [3.062, 10.51, 15.629], [1.945, 3.594, 23.886], [8.164, 10.26, 14.468], [3.697, 3.92, 22.069], [2.016, 5.203, 20.23], [7.121, 8.032, 19.229], [3.609, 6.321, 19.774], [2.911, 5.754, 17.876], [8.946, 1.154, 23.823], [3.698, 9.168, 22.07], [0.196, 1.188, 21.872], [0.875, 9.373, 16.883], [5.642, 1.823, 16.288], [7.196, 6.447, 21.875], [0.844, 6.658, 15.846], [7.259, 10.115, 19.496], [8.947, 3.596, 23.883], [5.445, 6.406, 23.828], [1.477, 8.598, 13.794], [7.197, 2.451, 23.452], [1.872, 7.74, 17.499], [7.196, 9.169, 22.069], [1.945, 1.152, 23.822], [3.696, 2.447, 23.454], [7.108, 7.91, 17.127], [1.879, 10.478, 20.255], [6.991, 1.489, 18.649], [4.431, 5.16, 12.253], [5.54, 0.338, 14.14], [6.964, 3.529, 14.197], [10.278, 4.494, 17.378], [4.327, 5.821, 16.596], [2.286, 7.032, 14.435], [10.15, 0.94, 17.445], [5.495, 2.346, 14.172], [3.019, 5.175, 15.168], [8.128, 6.146, 17.624], [4.679, 4.085, 16.914], [9.807, 6.054, 16.626], [7.799, 9.822, 17.494], [8.983, 7.965, 16.173], [0.554, 2.209, 13.562], [0.226, 6.79, 18.305], [5.856, 2.696, 17.985], [4.002, 3.477, 13.52], [6.99, 10.289, 13.153], [5.934, 8.696, 15.809], [0.225, 0.382, 14.71], [1.924, 2.62, 15.22], [6.439, 8.614, 12.627], [3.4, 7.482, 16.082]]}, "run_times": ["melt and quench of 2 cells with the learned potential PET-MAD, 64 runs (168 atoms): 2,163 to 6,279 s each on 4 vCPUs (AMD EPYC, Intel Xeon).", "r²SCAN relaxation, 128 runs (168 atoms): 108 to 1,215 s each on 16 vCPUs (AMD EPYC, Intel Xeon).", "HSE06 single point, 4 runs (168 atoms): 489 to 774 s each on 16 vCPUs (AMD EPYC)."]}